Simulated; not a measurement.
{"formula": "K2MnU3O11", "space_group": "R-3c", "property": "lattice thermal conductivity", "of": {"temperature_K": 300}, "method": {"name": "the phonons' Boltzmann equation with three-phonon, four-phonon and isotope scattering but none by spins, and wave-like tunnelling between branches, on forces from r²SCAN+U", "program": "The DFT code, phono3py 4.13 and FourPhonon 1.3, with our own scripts for the force constants", "known_error": "In our test of r²SCAN near 300 K on 44 crystals that are bonded in three dimensions, it lay typically 13% above single crystals' measured values and 50% above polycrystals', and one in ten was off by a factor of 2. None of those was a metal or a magnet, or held hydrogen."}, "notes": ["The conductivity is a mean over directions, for the perfect lattice as it is at 0 K, whether or not that survives to this temperature.", "The force constants were fitted to the forces in 44 randomly displaced supercells, with Born charges found by perturbation theory with PBEsol+U, on the crystal as relaxed in that, with a U of 3.9 eV on Mn.", "The forces are those of the ferromagnetic state that was calculated, at 0 K. Heat that the spins carry is left out, and so is their scattering of phonons. That scattering would lower the lattice's part, above all where the spins are disordered. In our test at 300 K, MnF₂, MnO and MnTe, and NiO and Fe₂O₃ with a U, came out at 0.7 to 1.4 times their measured conductivities, but Cr₂O₃ at 3.4 times.", "The strongest bonds set the cubic forces' share, which says little of a loosely held atom.", "The carriers' medians are weighted by the heat that each mode carries, and that of the free path needn't be the product of the other two. These medians follow whichever modes still carry the heat, so more scattering can raise them.", "Branches are counted from the lowest at each wavevector.", "The phonons' mesh has 147 wavevectors, and a listed mode's share of the heat is that of all its equivalent wavevectors together. The modes nearest Γ also stand for the longer waves that the mesh misses, so their shares, and those of the lowest frequencies, depend on the mesh.", "Tunnelling between branches is in the conductivity, and is left out of the shares of the heat and of the medians.", "The heat capacity and the diffusivity too are the vibrations' alone.", "Wavevectors q are in the reciprocal axes of the conventional cell.", "The vibrations are calculated without spin–orbit coupling, which can shift them with such heavy atoms.", "The remaining notes are on the crystal's structure and ground state.", "In our tests on oxides of divalent Mn or Ni, the gap in r²SCAN with a U was mostly too narrow, by up to 1.8 eV.", "With spin–orbit coupling a gap in r²SCAN+U is usually too narrow, so it needn't be nearer the real one than the gap without.", "r²SCAN+U can choose the wrong magnetic order, or give one to a crystal that really has none."], "caution": "Some of these results are doubtful; see the notes after them.", "structure": {"cell": {"a": 6.841, "c": 36.893}, "sites": [["K", "12c", 0, 0, 0.1715], ["Mn", "6b", 0, 0, 0], ["U", "18e", 0.364, 0, 0.25], ["O", "12c", 0, 0, 0.0948], ["O", "18e", 0.7482, 0, 0.25], ["O", "36f", 0.0185, 0.2796, 0.5323]], "relaxed_in": "r²SCAN+U (U = 1.7 eV on Mn and 1 eV on uranium)", "starting_structure": "a measured one from the Crystallography Open Database"}, "values": {"conductivity_W_per_m_K": 2.2, "conductivity_by_axis_W_per_m_K": {"a": 2.2, "b": 2.2, "c": 2.0}, "isotopically_pure_conductivity_W_per_m_K": 2.2, "conductivity_in_100_nm_grains_W_per_m_K": 1.8, "conductivity_by_axis_within_one_100_nm_grain_W_per_m_K": {"a": 1.9, "b": 1.9, "c": 1.6}, "frequency_below_which_heat_is_carried_in_100_nm_grains_cm-1": {"50%": 55, "90%": 501}, "percent_of_heat_by_the_lowest_three_branches_in_100_nm_grains": 47, "lattice_thermal_diffusivity_mm2_per_s": 0.93, "isochoric_heat_capacity_MJ_per_m3_K": 2.33, "heat_carriers": {"median_free_path_nm": 15, "median_speed_km_per_s": 2.4, "median_lifetime_ps": 6.1, "percent_of_heat_capacity_that_carries_half_the_heat": 0.99}, "frequency_below_which_heat_is_carried_cm-1": {"50%": 53, "90%": 427}, "percent_of_heat_by_frequency_cm-1": {"0 to 100": 80, "100 to 200": 7, "200 to 300": 2, "300 to 400": 1, "400 to 500": 2, "500 to 600": 3, "600 to 700": 2, "over 700": 4}, "percent_of_heat_by_branch": {"1": 16, "2": 23, "3": 15, "4": 5, "5": 11, "6": 3, "7 to 102": 28}, "modes_that_carry_the_most_heat": [{"branch": 3, "at": "q = (1/7, 0, 0)", "equivalent_wavevectors": 6, "frequency_cm-1": 43, "speed_km_per_s": 4.9, "lifetime_ps": 9.1, "percent_of_heat": 6.9}, {"branch": 2, "at": "q = (1/7, 0, 0)", "equivalent_wavevectors": 6, "frequency_cm-1": 21, "speed_km_per_s": 2.8, "lifetime_ps": 23, "percent_of_heat": 5.7}, {"branch": 3, "at": "q = (0, 0, 1)", "equivalent_wavevectors": 2, "frequency_cm-1": 38, "speed_km_per_s": 3.9, "lifetime_ps": 22, "percent_of_heat": 4.8}, {"branch": 2, "at": "q = (0, 1/7, 1)", "equivalent_wavevectors": 6, "frequency_cm-1": 32, "speed_km_per_s": 2.4, "lifetime_ps": 21, "percent_of_heat": 4.0}, {"branch": 2, "at": "q = (1/7, 0, 1)", "equivalent_wavevectors": 6, "frequency_cm-1": 32, "speed_km_per_s": 2.4, "lifetime_ps": 19, "percent_of_heat": 3.5}, {"branch": 5, "at": "q = (1/7, 0, 1)", "equivalent_wavevectors": 6, "frequency_cm-1": 54, "speed_km_per_s": 4.1, "lifetime_ps": 6.3, "percent_of_heat": 3.4}, {"branch": 1, "at": "q = (1/7, 0, 0)", "equivalent_wavevectors": 6, "frequency_cm-1": 20, "speed_km_per_s": 2.5, "lifetime_ps": 17, "percent_of_heat": 3.4}, {"branch": 5, "at": "q = (0, 1/7, 1)", "equivalent_wavevectors": 6, "frequency_cm-1": 54, "speed_km_per_s": 4.0, "lifetime_ps": 5.6, "percent_of_heat": 2.9}], "heat_capacity_weighted_anharmonic_linewidth_percent_of_frequency": 3.2, "cubic_forces_at_classical_thermal_displacements_percent_of_harmonic": 14, "four_phonon_percent_of_heat_carrying_phonons_scattering": 7, "tunnelling_percent_of_conductivity": 19}, "ground_state": {"method": "r²SCAN+U", "program": "dft", "energy_above_hull_meV_per_atom": 0, "magnetic_order": "ferromagnetic"}, "notes_on_the_results": {"notes": ["The conductivity would be 7% higher without four-phonon scattering, and unchanged in the relaxation-time approximation.", "Our own correction for the longest sound waves, which phono3py's mesh samples poorly, gives 13% of the conductivity.", "The grains' walls are taken to scatter every phonon. The conductivity in grains includes 0.41 W/(m K) of tunnelling, which was calculated again with the walls' scattering added to the modes' widths. The values by axis within one grain include tunnelling.", "Tunnelling isn't calculated again for the mean values without four-phonon scattering and with one isotope of each element, but is held at 0.41 W/(m K).", "By the fitted force constants, the lowest optical mode at Γ is 48 cm⁻¹, moving the atoms mostly perpendicular to c, with 84% of its kinetic energy on U and 16% on O; and the lowest mode of the waves that double the cell, at q = (0, 0, 3/2), is 32 cm⁻¹, moving the atoms mostly perpendicular to c, with 74% of its kinetic energy on U and 17% on O. Under 40 cm⁻¹ the fit can be off by tens of cm⁻¹, and can hide a weak instability. A mode can be low because its atoms are heavy, so these shares needn't show which atom is held most loosely.", "A separate calculation of its harmonic spectrum, by frozen waves, found no imaginary mode at its own wavevectors.", "The remaining notes are on the crystal's structure and ground state.", "The ground state's band edges weren't searched for again with spin–orbit coupling, so its gap with that may be too wide."]}, "run_times": {"this_property": ["Drawing of randomly displaced supercells: 3 s on 4 vCPUs (AMD EPYC).", "r²SCAN+U single point, 42 runs (spin-polarised): from 4.1 min (102 atoms, 6 k-points) to 39 min (102 atoms, 16 k-points) on 16 vCPUs, summing to 12 h.", "r²SCAN+U single point, 6 runs (2×2×2 k-mesh, spin-polarised): from 7.4 min (136 atoms) to 16 min (170 atoms) on 32 vCPUs (AMD EPYC), summing to 62 min.", "PBEsol+U single point (34 atoms, 25 k-points, spin-polarised): 39 s on 4 vCPUs (AMD EPYC).", "PBEsol+U single point (34 atoms, 100 k-points, spin-polarised): 42 s on 16 vCPUs (AMD EPYC).", "PBEsol+U relaxation (34 atoms, 25 k-points, spin-polarised, 6 steps): 53 s on 16 vCPUs (AMD EPYC).", "PBEsol+U single point with band energies, 2 runs (34 atoms, 100 k-points, spin-polarised): 49 s (bands at 27 k-points) and 70 s (bands at 11 k-points) on 16 vCPUs.", "PBEsol+U DFPT permittivity and Born charges with their ground state (34 atoms, 32 k-points, 256-point k-mesh for the field's response in a reduced basis, spin-polarised): 11 min on 32 vCPUs (AMD EPYC).", "phono3py and FourPhonon, phonon Boltzmann transport with three-phonon scattering and randomly sampled four-phonon processes, after a fit of force constants to given forces (34 atoms, 147 three-phonon q-points): 4.6 min on 16 vCPUs (AMD EPYC).", "Together these used 228 vCPU-hours."]}}